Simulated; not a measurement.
{"formula": "Ge7Si9", "space_group": "P1", "property": "Bader charges", "method": {"name": "r²SCAN, with Bader's analysis of the density", "program": "our DFT code", "known_error": "In our tests on over 100 crystals, our DFT code's and VASP's mean charges of an element differed by 0.01 e in the median, and by about 0.3 e at most, in perchlorates, where our DFT code's match a calculation with all the electrons."}, "notes": ["Sites are numbered by element in the order of the structure's list, and are given only where an element's atoms differ by 0.05 e or more.", "A Bader charge is not an oxidation state: in a salt it's usually smaller, and in an alloy it also counts how the atoms share the space.", "Our own script averages the atoms' charges, and gives any maximum of the density on a bond between two like atoms of a non-metal or metalloid to those atoms."], "structure": {"cell": {"a": 5.534, "b": 7.826, "c": 15.661, "alpha": 90, "beta": 90.01, "gamma": 90.01}, "sites": [["Ge", "1a", 0, 0, 0], ["Ge", "1a", -0.0006, 0.0019, 0.4973], ["Ge", "1a", 0.237, 0.494, 0.8713], ["Ge", "1a", 0.2389, 0.4929, 0.3722], ["Ge", "1a", 0.2396, 0.4938, 0.1248], ["Ge", "1a", 0.2414, 0.496, 0.622], ["Ge", "1a", 0.2481, 0.001, 0.8713], ["Ge", "1a", 0.4939, 0.7503, 0.1257], ["Ge", "1a", 0.4915, 0.7506, 0.3711], ["Ge", "1a", 0.4982, 0.7458, 0.87], ["Ge", "1a", 0.7371, 0.2505, 0.9983], ["Ge", "1a", 0.7436, 0.7462, 0.4991], ["Ge", "1a", 0.7485, 0.7449, 0.9983], ["Ge", "1a", 0.9903, 0.9987, 0.7445], ["Si", "1a", 0.2441, 0.0021, 0.3708], ["Si", "1a", 0.2446, 0.0013, 0.1263], ["Si", "1a", 0.2518, 0.9991, 0.622], ["Si", "1a", 0.491, 0.7489, 0.6234], ["Si", "1a", 0.4927, 0.2452, 0.1258], ["Si", "1a", 0.4964, 0.2449, 0.3727], ["Si", "1a", 0.4963, 0.2463, 0.622], ["Si", "1a", 0.497, 0.2494, 0.8699], ["Si", "1a", 0.7398, 0.2489, 0.4976], ["Si", "1a", 0.74, 0.2506, 0.7458], ["Si", "1a", 0.7417, 0.2463, 0.2486], ["Si", "1a", 0.7439, 0.7447, 0.7443], ["Si", "1a", 0.7515, 0.749, 0.2488], ["Si", "1a", 0.984, 0.4956, 0.2483], ["Si", "1a", 0.986, 0.4966, 0.7459], ["Si", "1a", 0.9885, 0.4937, 0.4974], ["Si", "1a", 0.994, 0, 0.2485], ["Si", "1a", 0.9952, 0.4954, 0.9986]], "relaxed_in": "r²SCAN", "starting_structure": "a calculated one from the Open Quantum Materials Database"}, "values": {"mean_charges_e": {"Ge": -0.21, "Si": 0.16}, "charges_of_unlike_sites_e": {"Ge1": -0.09, "Ge2": -0.27, "Ge3": -0.27, "Ge4": -0.27, "Ge5": -0.28, "Ge6": -0.36, "Ge7": -0.1, "Ge8": -0.19, "Ge9": -0.19, "Ge10": -0.1, "Ge11": -0.27, "Ge12": -0.19, "Ge13": -0.1, "Ge14": -0.27, "Si1": 0.17, "Si2": 0.18, "Si3": 0.18, "Si4": 0.18, "Si5": 0.17, "Si6": 0.09, "Si7": 0.09, "Si8": 0.27, "Si9": 0.1, "Si10": 0.1, "Si11": 0.02, "Si12": 0.19, "Si13": 0.18, "Si14": 0.18, "Si15": 0.18, "Si16": 0.26, "Si17": 0.02, "Si18": 0.37}, "mean_basin_volumes_Å3": {"Ge": 22.8, "Si": 19.9}}, "ground_state": {"method": "r²SCAN", "program": "our DFT code", "energy_above_hull_meV_per_atom": 8, "magnetic_order": "none"}, "notes_on_the_results": {"notes": ["The remaining notes are on the crystal's structure and ground state.", "At its size, the gap in r²SCAN is typically 20 to 40% too narrow, by our tests, and can be under half the real one."]}, "run_times": {"this_property": ["Our DFT code, r²SCAN single point with Bader charges (32 atoms, 60 k-points): 42 s on 16 vCPUs (AMD EPYC)."]}}